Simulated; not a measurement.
{"formula": "Ti5Mn4Ga", "space_group": "P4/mmm", "property": "optical response and colour of a metal", "method": {"name": "r²SCAN", "program": "dft", "known_error": "In our tests on 21 metals, its reflectance near 633 nm missed the measured one by 4 percentage points in the median, but by 19 to 28 in copper, TiN and AuAl₂, and in an earlier test by 38 in VN."}, "notes": ["The spectrum is that of independent particles, without local fields or spin–orbit coupling. The free electrons' damping isn't calculated, but taken as 0.1 eV. The transitions between bands are smeared by 0.1 eV, and their lifetimes, which would smooth peaks and dips, are left out.", "A reflectance is a flat surface's at normal incidence, and the colour is that of its mirror reflection in daylight. They and ε are means over polarisations. The film is free-standing and has that mean ε, and the sunlight is AM1.5G. The sphere is far smaller than the wavelength, and a value for a range is a mean over photon energy. The dip is the lowest clear local minimum from 390 to 750 nm, and its place is only rough.", "These are the figures of the magnetic order that is given, and can change much with that order. The plasma energy and colour can be far off if the moments are false.", "The lowest plasmon is taken as the first energy at which ε₁ rises through zero with an ε₂ under 2, or under 5 if that zero is sharp. The strongest peak of energy loss can lie far higher. Over 8 eV ε₁ often grazes zero, so the plasmon can be many eV wide, and another zero could have counted. Its energy hasn't been tested against measurement.", "The remaining notes are on the crystal's structure and ground state.", "r²SCAN can give a metal moments that are too large, or that the real one lacks, and can choose the wrong order."], "caution": "The crystal's structure or ground state is in some doubt; see the notes after the results.", "values": {"unscreened_plasma_energy_of_free_electrons_eV": 3.53, "least_unscreened_plasma_energy_over_polarisations_eV": 2.13, "polarisation_of_plasmon_and_onset": "across c", "lowest_plasmon_eV": 16.17, "interband_onset_eV": null, "reflectance_percent": {"450 nm": 52, "550 nm": 53, "633 nm": 54, "650 nm": 54}, "permittivity_at_633_nm": {"ε1": 8.4, "ε2": 26}, "dip_in_reflectance": {"wavelength_nm": 460, "reflectance_percent": 52}, "interband_ε2": {"0.5 eV": 39, "0.75 eV": 35, "1 eV": 35, "1.25 eV": 26, "1.5 eV": 25, "2 eV": 25, "3 eV": 24, "5 eV": 9.8}, "colour_CIELAB": {"L*": 78, "a*": 0, "b*": 1, "C*": 1}, "sunlight_absorbed_by_an_opaque_piece_percent": 44, "daylight_through_a_10_nm_film_percent": 18, "width_of_hyperbolic_range_eV": 0.0, "absorption_of_a_small_sphere_in_water_um2_per_um3": {"400 to 700 nm": 9.4, "700 to 1350 nm": 4.5}, "mean_interband_ε2_from_800_to_2500_nm": 31}, "structure": {"cell": {"a": 3.04, "c": 15.146}, "sites": [["Ti", "1a", 0, 0, 0], ["Ti", "2g", 0, 0, 0.2037], ["Ti", "2g", 0, 0, 0.3896], ["Mn", "2h", 0.5, 0.5, 0.0989], ["Mn", "2h", 0.5, 0.5, 0.3011], ["Ga", "1d", 0.5, 0.5, 0.5]], "relaxed_in": "r²SCAN", "starting_structure": "a calculated one from the Alexandria database"}, "ground_state": {"method": "r²SCAN", "program": "dft", "energy_above_hull_meV_per_atom": 9, "magnetic_order": "ferrimagnetic", "kind_of_order_is_decided_in_this_method": false}, "notes_on_the_results": {"notes": ["The free electrons' plasma energy is 3.53 eV (4.1 across c and 2.1 along c). The plasmon is given for light polarised across c, where the crystal conducts best. That polarisation's ε₁ first rises through zero at 0.80 eV, but with an ε₂ of 35 that is too damped to count as a plasmon. The lowest zero that is sharp, or has little loss, is the plasmon at 16.17 eV.", "For light polarised across c, the ε₂ of the transitions between bands is already over 1 at 0.3 eV, the lowest energy that is looked at, so no onset is given. A clear window, in which it stays under 1 just above the plasmon, is looked for only where the plasmon lies under 5 eV.", "At 633 nm, depending on the polarisation, it reflects 56% across c and 50% along c, a contrast of 5 points by the unrounded values.", "The absorption of a small sphere of it in water has no strong, clear peak between 0.5 and 5 eV, but rises to 46 μm² per μm³ by 5 eV. The sphere's plasmon needs ε₁ near −3.5 and a small ε₂.", "From 0.52 eV to 0.79 eV, ε₁ is negative for one polarisation and positive for another, and that is the widest of several such stretches. But to count as hyperbolic it has to be larger in size than ε₂ in both, and no such range is 0.05 eV wide. Within that stretch it comes nearest at 0.61 eV, where ε is −18 + 37i across c and 18 + 37i along c.", "The remaining notes are on the crystal's structure and ground state.", "The magnetic order is undecided, since the lowest states are too close to rank with confidence."]}, "run_times": {"this_property": ["r²SCAN single point with independent-particle optics (10 atoms, 676 k-points, 338-point k-mesh for the optics, 158 bands, k·p interpolation between the k-points, spin-polarised): 86 s on 16 vCPUs (AMD EPYC)."]}}